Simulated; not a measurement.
{"material": "β-Al₁.₂₅In₀.₂₅Ga₀.₅O₃/β-Al₀.₂₅Ga₁.₇₅O₃ on β-Ga₂O₃(−201)", "family": "junctions of β-Ga₂O₃'s alloys", "design": {"substrate": "beta-Ga2O3", "face": "-201", "first": "beta-Al1.25In0.25Ga0.5O3", "second": "beta-Al0.25Ga1.75O3"}, "junction": "β-Al₁.₂₅In₀.₂₅Ga₀.₅O₃/β-Al₀.₂₅Ga₁.₇₅O₃ on β-Ga₂O₃(−201)", "structure": "β-gallia", "substrate": "β-Ga₂O₃", "face": "(−201)", "method": {"program": "dft", "version": "0.2.0 for most permittivities and relaxations of superlattices", "settings": "PAW at 520 eV. Each layer is relaxed in r²SCAN as a strained bulk crystal. Its band edges are those of a dielectric-dependent hybrid, which is PBE0 with its share of exact exchange set once to the inverse of the layer's electronic permittivity in r²SCAN. r²SCAN adds the shifts from a finer k-mesh and from spin–orbit coupling. The potentials at the atoms of an r²SCAN superlattice line up the two layers, whose middles are held while the interfaces relax, and the barriers are the mean of its two interfaces'."}, "check_against_measurements": {"summary": "The barrier for electrons was compared with 10 measured junctions of β-(Al,Ga)₂O₃ on β-Ga₂O₃ (Bhuiyan et al., 2020, 2021 and 2023; Wakabayashi et al., 2018), each a valence offset from photoemission plus measured gaps, with up to 52% Al, which was rounded to eighths. Its mean error was 0.07 eV in a value and 0.12 eV in a change between two junctions, but nine of the ten come from one laboratory and are uncertain by 0.15 to 0.2 eV, and four are on (100), which isn't offered here since its calculated value depends by up to 0.2 eV on where the alloy's cell is cut. The barrier for holes, on which the type of alignment rests, failed its check, and the face's effect, alloys with In or more Al, other substrates and the gaps are unchecked.", "properties": {"barrier for electrons": {"bar": "met", "least_change_taken_as_resolved": "0.2 eV"}}, "failed": {"barrier for holes": "an error in a change of 0.133 eV, against a bar of 0.06 and 0.125 for predicting no change"}}, "warnings": "An alloy is one small ordered cell, the interfaces are undoped, and the atoms don't vibrate. Whether a layer could be grown, or would relax its strain, separate or take another structure, is untested.", "definitions": "The barrier for electrons is the second layer's conduction edge less the first's, and that for holes is the first's valence edge less the second's. Of the four methods, the last is the result, and the only one that the check against measurements speaks of. The substrate only sets the lattice in the plane. Strain is positive under tension, against a lattice that in an alloy is interpolated linearly between calculated ones.", "barriers_from_the_first_layer_into_the_second_eV": {"r²SCAN": {"electrons": -0.582, "holes": 0.143}, "HSE06": {"electrons": -0.511, "holes": 0.116}, "dielectric-dependent hybrid": {"electrons": -0.616, "holes": -0.095}, "that hybrid with spin–orbit coupling": {"electrons": -0.617, "holes": -0.095}}, "calculated_alignment": "between straddling and staggered, as one barrier is under 0.1 eV", "layers": [{"material": "β-Al₁.₂₅In₀.₂₅Ga₀.₅O₃", "is_an_ordered_model_of_an_alloy": true, "strains_along_the_cell_vectors_in_the_plane_percent": [0.58, 1.13], "principal_strains_in_the_plane_percent": [0.58, 1.13], "strain_along_the_growth_percent": -0.6, "mean_bonds_A": {"In–O": 2.133, "Al–O": 1.959, "Al–O in tetrahedra": 1.786, "Ga–O in tetrahedra": 1.841}, "electronic_permittivity_r2scan": 3.32, "share_of_exact_exchange": 0.302, "orbitals_of_the_edges_r2scan": {"valence": {"O 2p": 0.978, "Al 3p": 0.013}, "conduction": {"O 2s": 0.278, "O 2p": 0.112, "In 5s": 0.177, "In 5p": 0.006, "Al 3s": 0.158, "Al 3p": 0.015, "Ga 4s": 0.25}}, "gap_eV": {"r²SCAN": 3.594, "HSE06": 4.688, "dielectric-dependent hybrid": 5.958, "that hybrid with spin–orbit coupling": 5.958}, "structure_before_relaxing_A": {"symbols": ["O", "O", "O", "O", "O", "O", "O", "O", "O", "O", "O", "O", "In", "Al", "Al", "Al", "Al", "Ga", "Al", "Ga"], "cell": [[14.736743, 0.0, 0.0], [0.0, 3.039, 0.0], [3.374731, 0.0, 4.610527]], "positions": [[3.281773, 0.0, 1.000484], [10.650145, 1.5195, 1.000484], [13.047622, 0.0, 1.014316], [5.67925, 1.5195, 1.014316], [8.203728, 0.0, 1.22179], [15.5721, 1.5195, 1.22179], [9.907746, 0.0, 3.388737], [2.539374, 1.5195, 3.388737], [5.063853, 0.0, 3.596211], [12.432225, 1.5195, 3.596211], [14.829701, 0.0, 3.610043], [7.461329, 1.5195, 3.610043], [5.030741, 0.0, 0.027663], [12.399113, 1.5195, 0.027663], [13.080733, 0.0, 4.582864], [5.712362, 1.5195, 4.582864], [14.709708, 0.0, 1.775053], [7.341336, 1.5195, 1.775053], [3.401766, 0.0, 2.835474], [10.770138, 1.5195, 2.835474]]}, "structure_after_relaxing_A": {"symbols": ["O", "O", "O", "O", "O", "O", "O", "O", "O", "O", "O", "O", "In", "Al", "Al", "Al", "Al", "Ga", "Al", "Ga"], "cell": [[14.736743, 0.0, 0.0], [0.0, 3.039, 0.0], [3.447708, 0.0, 4.60645]], "positions": [[3.0753, 0.0, 1.084934], [10.786564, 1.5195, 0.924691], [13.107304, 0.0, 0.940827], [5.779257, 1.5195, 1.164332], [8.39923, 0.0, 1.19437], [15.461669, 1.5195, 1.250026], [10.146071, 0.0, 3.333217], [2.551399, 1.5195, 3.383127], [4.890428, 0.0, 3.708285], [12.624684, 1.5195, 3.63986], [14.911138, 0.0, 3.560361], [7.292937, 1.5195, 3.579047], [4.986495, 0.0, 0.007771], [12.436574, 1.5195, -0.031652], [13.289766, 0.0, 4.57305], [5.584055, 1.5195, 4.620743], [14.695327, 0.0, 1.755765], [7.491988, 1.5195, 1.723781], [3.319764, 0.0, 2.875812], [11.014566, 1.5195, 2.776159]]}}, {"material": "β-Al₀.₂₅Ga₁.₇₅O₃", "is_an_ordered_model_of_an_alloy": true, "strains_along_the_cell_vectors_in_the_plane_percent": [0.47, 0.53], "principal_strains_in_the_plane_percent": [0.47, 0.53], "strain_along_the_growth_percent": -0.39, "mean_bonds_A": {"Al–O": 1.949, "Ga–O": 1.999, "Ga–O in tetrahedra": 1.846}, "electronic_permittivity_r2scan": 3.67, "share_of_exact_exchange": 0.272, "orbitals_of_the_edges_r2scan": {"valence": {"O 2p": 0.984, "Ga 3d": 0.011}, "conduction": {"O 2s": 0.313, "O 2p": 0.026, "Al 3s": 0.04, "Ga 4s": 0.609, "Ga 4p": 0.011}}, "gap_eV": {"r²SCAN": 3.155, "HSE06": 4.294, "dielectric-dependent hybrid": 5.246, "that hybrid with spin–orbit coupling": 5.247}, "structure_before_relaxing_A": {"symbols": ["O", "O", "O", "O", "O", "O", "O", "O", "O", "O", "O", "O", "Al", "Ga", "Ga", "Ga", "Ga", "Ga", "Ga", "Ga"], "cell": [[14.736743, 0.0, 0.0], [0.0, 3.039, 0.0], [3.402257, 0.0, 4.657351]], "positions": [[3.287746, 0.0, 1.010645], [10.656118, 1.5195, 1.010645], [13.053677, 0.0, 1.024617], [5.685306, 1.5195, 1.024617], [8.211023, 0.0, 1.234198], [15.579395, 1.5195, 1.234198], [9.927978, 0.0, 3.423153], [2.559606, 1.5195, 3.423153], [5.085323, 0.0, 3.632734], [12.453695, 1.5195, 3.632734], [14.851254, 0.0, 3.646706], [7.482883, 1.5195, 3.646706], [5.030906, 0.0, 0.027944], [12.399278, 1.5195, 0.027944], [13.108094, 0.0, 4.629407], [5.739723, 1.5195, 4.629407], [14.720306, 0.0, 1.79308], [7.351934, 1.5195, 1.79308], [3.418695, 0.0, 2.864271], [10.787067, 1.5195, 2.864271]]}, "structure_after_relaxing_A": {"symbols": ["O", "O", "O", "O", "O", "O", "O", "O", "O", "O", "O", "O", "Al", "Ga", "Ga", "Ga", "Ga", "Ga", "Ga", "Ga"], "cell": [[14.736743, 0.0, 0.0], [0.0, 3.039, 0.0], [3.432962, 0.0, 4.652883]], "positions": [[3.368711, 0.0, 0.991434], [10.654506, 1.5195, 1.024085], [13.08203, 0.0, 1.016661], [5.683119, 1.5195, 0.95898], [8.193188, -0.0, 1.232656], [15.615507, 1.5195, 1.220274], [9.892253, -0.0, 3.465422], [2.59702, 1.5195, 3.422], [5.134823, 0.0, 3.61963], [12.437249, 1.5195, 3.636368], [14.863628, -0.0, 3.646356], [7.541167, 1.5195, 3.656634], [5.032664, 0.0, 0.010195], [12.402279, 1.5195, 0.020639], [13.109894, -0.0, 4.644942], [5.801501, 1.5195, 4.635885], [14.74413, 0.0, 1.785835], [7.320147, 1.5195, 1.794078], [3.464988, 0.0, 2.856293], [10.758251, 1.5195, 2.89046]]}}], "superlattice": {"thicknesses_A": {"β-Al₀.₂₅Ga₁.₇₅O₃": 14.0, "β-Al₁.₂₅In₀.₂₅Ga₀.₅O₃": 13.8}, "atoms_held": [1, 4, 7, 10, 13, 16, 19, 22, 25, 28, 31, 34, 37, 40, 43, 46, 49, 52, 55, 58, 61, 64, 67, 70, 73, 76, 79, 82, 85, 88, 91, 94, 97, 100, 103, 106, 109, 112, 115, 118], "structure_before_relaxing_A": {"symbols": ["O", "O", "O", "O", "O", "O", "O", "O", "O", "O", "O", "O", "O", "O", "O", "O", "O", "O", "O", "O", "O", "O", "O", "O", "O", "O", "O", "O", "O", "O", "O", "O", "O", "O", "O", "O", "Al", "Al", "Al", "Ga", "Ga", "Ga", "Ga", "Ga", "Ga", "Ga", "Ga", "Ga", "Ga", "Ga", "Ga", "Ga", "Ga", "Ga", "Ga", "Ga", "Ga", "Ga", "Ga", "Ga", "O", "O", "O", "O", "O", "O", "O", "O", "O", "O", "O", "O", "O", "O", "O", "O", "O", "O", "O", "O", "O", "O", "O", "O", "O", "O", "O", "O", "O", "O", "O", "O", "O", "O", "O", "O", "In", "In", "In", "Al", "Al", "Al", "Al", "Al", "Al", "Al", "Al", "Al", "Al", "Al", "Al", "Ga", "Ga", "Ga", "Al", "Al", "Al", "Ga", "Ga", "Ga"], "cell": [[14.736743, 0.0, 0.0], [0.0, 3.039, 0.0], [5.905267, 0.0, 27.777999]], "positions": [[3.368711, 0.0, 0.991434], [6.801673, 0.0, 5.644317], [10.234635, 0.0, 10.2972], [10.654506, 1.5195, 1.024085], [14.087468, 1.5195, 5.676968], [2.783687, 1.5195, 10.329851], [13.08203, 0.0, 1.016661], [1.778249, 0.0, 5.669544], [5.211211, 0.0, 10.322427], [5.683119, 1.5195, 0.95898], [9.116081, 1.5195, 5.611863], [12.549043, 1.5195, 10.264746], [8.193188, 0.0, 1.232656], [11.62615, 0.0, 5.885539], [15.059112, 0.0, 10.538422], [0.878764, 1.5195, 1.220274], [4.311726, 1.5195, 5.873157], [7.744688, 1.5195, 10.52604], [9.892253, 0.0, 3.465422], [13.325215, 0.0, 8.118305], [16.758177, 0.0, 12.771188], [2.59702, 1.5195, 3.422], [6.029982, 1.5195, 8.074883], [9.462944, 1.5195, 12.727766], [5.134823, 0.0, 3.61963], [8.567785, 0.0, 8.272513], [12.000747, 0.0, 12.925396], [12.437249, 1.5195, 3.636368], [15.870211, 1.5195, 8.289251], [4.56643, 1.5195, 12.942134], [14.863628, 0.0, 3.646356], [3.559847, 0.0, 8.299239], [6.992809, 0.0, 12.952122], [7.541167, 1.5195, 3.656634], [10.974129, 1.5195, 8.309517], [14.407091, 1.5195, 12.9624], [5.032664, 0.0, 0.010195], [8.465626, 0.0, 4.663078], [11.898588, 0.0, 9.315961], [12.402279, 1.5195, 0.020639], [1.098498, 1.5195, 4.673522], [4.53146, 1.5195, 9.326405], [13.109894, 0.0, 4.644942], [16.542856, 0.0, 9.297825], [5.239075, 0.0, 13.950708], [5.801501, 1.5195, 4.635885], [9.234463, 1.5195, 9.288768], [12.667425, 1.5195, 13.941651], [14.74413, 0.0, 1.785835], [3.440349, 0.0, 6.438718], [6.873311, 0.0, 11.091601], [7.320147, 1.5195, 1.794078], [10.753109, 1.5195, 6.446961], [14.186071, 1.5195, 11.099844], [3.464988, 0.0, 2.856293], [6.89795, 0.0, 7.509176], [10.330912, 0.0, 12.162059], [10.758251, 1.5195, 2.89046], [14.191213, 1.5195, 7.543343], [2.887432, 1.5195, 12.196226], [13.374186, 0.0, 15.043583], [16.821894, 0.0, 19.650033], [5.532859, 0.0, 24.256483], [6.348707, 1.5195, 14.88334], [9.796415, 1.5195, 19.48979], [13.244123, 1.5195, 24.09624], [8.669447, 0.0, 14.899476], [12.117155, 0.0, 19.505926], [15.564863, 0.0, 24.112376], [16.078143, 1.5195, 15.122981], [4.789108, 1.5195, 19.729431], [8.236816, 1.5195, 24.335881], [3.961373, 0.0, 15.153019], [7.409081, 0.0, 19.759469], [10.856789, 0.0, 24.365919], [11.023812, 1.5195, 15.208675], [14.47152, 1.5195, 19.815125], [17.919228, 1.5195, 24.421575], [5.708214, 0.0, 17.291866], [9.155922, 0.0, 21.898316], [12.60363, 0.0, 26.504766], [12.850285, 1.5195, 17.341776], [16.297993, 1.5195, 21.948226], [19.745701, 1.5195, 26.554676], [15.189314, 0.0, 17.666934], [18.637022, 0.0, 22.273384], [7.347987, 0.0, 26.879834], [8.186827, 1.5195, 17.598509], [11.634535, 1.5195, 22.204959], [15.082243, 1.5195, 26.811409], [10.473281, 0.0, 17.51901], [13.920989, 0.0, 22.12546], [17.368697, 0.0, 26.73191], [17.591823, 1.5195, 17.537696], [6.302788, 1.5195, 22.144146], [9.750496, 1.5195, 26.750596], [15.285381, 0.0, 13.96642], [3.996346, 0.0, 18.57287], [7.444054, 0.0, 23.17932], [7.998717, 1.5195, 13.926997], [11.446425, 1.5195, 18.533447], [14.894133, 1.5195, 23.139897], [8.851909, 0.0, 18.531699], [12.299617, 0.0, 23.138149], [15.747325, 0.0, 27.744599], [15.882941, 1.5195, 18.579392], [19.330649, 1.5195, 23.185842], [2.136347, 1.5195, 0.014293], [10.25747, 0.0, 15.714414], [13.705178, 0.0, 20.320864], [17.152886, 0.0, 24.927314], [17.790874, 1.5195, 15.68243], [6.501839, 1.5195, 20.28888], [9.949547, 1.5195, 24.89533], [13.61865, 0.0, 16.834461], [17.066358, 0.0, 21.440911], [5.777323, 0.0, 26.047361], [6.576709, 1.5195, 16.734808], [10.024417, 1.5195, 21.341258], [13.472125, 1.5195, 25.947708]]}, "structure_after_relaxing_A": {"symbols": ["O", "O", "O", "O", "O", "O", "O", "O", "O", "O", "O", "O", "O", "O", "O", "O", "O", "O", "O", "O", "O", "O", "O", "O", "O", "O", "O", "O", "O", "O", "O", "O", "O", "O", "O", "O", "Al", "Al", "Al", "Ga", "Ga", "Ga", "Ga", "Ga", "Ga", "Ga", "Ga", "Ga", "Ga", "Ga", "Ga", "Ga", "Ga", "Ga", "Ga", "Ga", "Ga", "Ga", "Ga", "Ga", "O", "O", "O", "O", "O", "O", "O", "O", "O", "O", "O", "O", "O", "O", "O", "O", "O", "O", "O", "O", "O", "O", "O", "O", "O", "O", "O", "O", "O", "O", "O", "O", "O", "O", "O", "O", "In", "In", "In", "Al", "Al", "Al", "Al", "Al", "Al", "Al", "Al", "Al", "Al", "Al", "Al", "Ga", "Ga", "Ga", "Al", "Al", "Al", "Ga", "Ga", "Ga"], "cell": [[14.736743, 0.0, 0.0], [0.0, 3.039, 0.0], [5.905267, 0.0, 27.777999]], "positions": [[3.304434, -0.0, 0.94678], [6.801673, 0.0, 5.644317], [10.219556, -0.0, 10.294784], [10.614186, 1.5195, 0.992718], [14.087468, 1.5195, 5.676968], [2.802694, 1.5195, 10.279588], [13.071562, -0.0, 0.993608], [1.778249, 0.0, 5.669544], [5.19708, 0.0, 10.340556], [5.685931, 1.5195, 0.967621], [9.116081, 1.5195, 5.611863], [12.517291, 1.5195, 10.239727], [8.241468, -0.0, 1.1892], [11.62615, 0.0, 5.885539], [15.071747, 0.0, 10.565783], [0.914694, 1.5195, 1.206605], [4.311726, 1.5195, 5.873157], [7.727766, 1.5195, 10.498967], [9.889768, -0.0, 3.456566], [13.325215, 0.0, 8.118305], [17.00648, -0.0, 12.683408], [2.594992, 1.5195, 3.421654], [6.029982, 1.5195, 8.074883], [9.397176, 1.5195, 12.716151], [5.110201, -0.0, 3.607141], [8.567785, 0.0, 8.272513], [11.87033, 0.0, 13.002964], [12.422586, 1.5195, 3.629827], [15.870211, 1.5195, 8.289251], [4.735892, 1.5195, 12.927959], [14.856381, -0.0, 3.629667], [3.559847, 0.0, 8.299239], [7.113103, -0.0, 12.944202], [7.538658, 1.5195, 3.637863], [10.974129, 1.5195, 8.309517], [14.184741, 1.5195, 12.893285], [5.003081, 0.0, 0.031905], [8.465626, 0.0, 4.663078], [11.875627, -0.0, 9.292321], [12.371758, 1.5195, -0.00606], [1.098498, 1.5195, 4.673522], [4.538149, 1.5195, 9.294156], [13.107714, -0.0, 4.625357], [16.542856, 0.0, 9.297825], [5.385997, -0.0, 13.93974], [5.787582, 1.5195, 4.608516], [9.234463, 1.5195, 9.288768], [12.494772, 1.5195, 14.030642], [14.758006, -0.0, 1.751669], [3.440349, 0.0, 6.438718], [6.876247, 0.0, 11.095927], [7.355856, 1.5195, 1.761699], [10.753109, 1.5195, 6.446961], [14.146732, 1.5195, 11.038448], [3.439031, -0.0, 2.816023], [6.89795, 0.0, 7.509176], [10.26016, -0.0, 12.157928], [10.74949, 1.5195, 2.863711], [14.191213, 1.5195, 7.543343], [3.104374, 1.5195, 12.104976], [13.434462, 0.0, 15.087724], [16.821894, 0.0, 19.650033], [5.552035, 0.0, 24.261319], [6.384705, 1.5195, 14.916562], [9.796415, 1.5195, 19.48979], [13.227677, 1.5195, 24.144177], [8.678978, 0.0, 14.919334], [12.117155, 0.0, 19.505926], [15.574342, -0.0, 24.097927], [16.03441, 1.5195, 15.124813], [4.789108, 1.5195, 19.729431], [8.277784, 1.5195, 24.359754], [3.896566, 0.0, 15.203075], [7.409081, 0.0, 19.759469], [10.856018, -0.0, 24.336064], [10.989114, 1.5195, 15.239419], [14.47152, 1.5195, 19.815125], [17.930578, 1.5195, 24.446916], [5.708214, 0.0, 17.302519], [9.155922, 0.0, 21.898316], [12.360094, 0.0, 26.594251], [12.856052, 1.5195, 17.348671], [16.297993, 1.5195, 21.948226], [19.815034, 1.5195, 26.568692], [15.207176, 0.0, 17.687528], [18.637022, 0.0, 22.273384], [7.467902, -0.0, 26.824595], [8.200302, 1.5195, 17.603625], [11.634535, 1.5195, 22.204959], [14.916618, 1.5195, 26.830014], [10.478928, 0.0, 17.538159], [13.920989, 0.0, 22.12546], [17.240583, 0.0, 26.742929], [17.578522, 1.5195, 17.561187], [6.302788, 1.5195, 22.144146], [9.960532, 1.5195, 26.809727], [15.302436, -0.0, 13.92605], [3.996346, 0.0, 18.57287], [7.465876, 0.0, 23.200937], [8.028779, 1.5195, 13.950959], [11.446425, 1.5195, 18.533447], [14.893377, 1.5195, 23.167243], [8.856381, 0.0, 18.551624], [12.299617, 0.0, 23.138149], [15.59038, 0.0, 27.766635], [15.89427, 1.5195, 18.605126], [19.330649, 1.5195, 23.185842], [2.306172, 1.5195, -0.067083], [10.239279, 0.0, 15.752003], [13.705178, 0.0, 20.320864], [17.141452, 0.0, 24.929333], [17.729633, 1.5195, 15.713557], [6.501839, 1.5195, 20.28888], [9.998706, 1.5195, 24.941816], [13.644075, 0.0, 16.873241], [17.066358, 0.0, 21.440911], [5.848275, 0.0, 26.050831], [6.582165, 1.5195, 16.76353], [10.024417, 1.5195, 21.341258], [13.265539, 1.5195, 26.031406]]}}, "run_times": ["r²SCAN relaxation of a strained layer in the DFT code, 2 runs (20 atoms): 32 to 44 s each on 16 vCPUs (AMD EPYC).", "r²SCAN bands and permittivity of a strained layer in the DFT code, 2 runs (20 atoms): 147 to 239 s each on 16 vCPUs (AMD EPYC).", "r²SCAN, HSE06, dielectric-dependent hybrid and spin–orbit levels of a strained layer in the DFT code, 2 runs (20 atoms): 39 to 56 s each on 16 vCPUs (AMD EPYC, Intel Xeon).", "r²SCAN relaxation of the superlattice (120 atoms): 94 s on 16 vCPUs (Intel Xeon)."]}